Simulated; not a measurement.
{"formula": "CrZn4", "space_group": "I4/m", "property": "magnetocrystalline anisotropy and orbital moments", "method": {"name": "r²SCAN with spin–orbit coupling, in the projected form, by second variation, summed by tetrahedra", "program": "dft", "known_error": "On 20 ferromagnetic metals in our tests, given their measured structures and orders, it had the measured easy direction for 16 and the anisotropy constant within a factor of two for 10, but another order can reverse its sign. r²SCAN has no unique form for spins that can tilt. On 60 random magnets with small cells, in the DFT code but with smearing, older PAW data and coarser k-meshes, the spin–orbit part in its multicollinear form, which we trust less, differed from the projected form's by a median of 21%, and had the other sign for 6. In the projected form, second variation came within 10% of self-consistent runs for 56 of the 58 of those that had both."}, "notes": ["These values belong to the calculated collinear order, which may well not be the real one, and another order would have others.", "The anisotropy field is 2K/M, the magnetic hardness is √(K/μ₀M²), and the bound on the energy product is for a coercivity as large as that field.", "The anisotropy is for 0 K, and includes the dipolar energy. We haven't tested the orbital moments against measurements.", "The remaining notes are on the crystal's structure and ground state.", "r²SCAN puts the magnetic metals Cr, Fe and Co too low in energy beside many of their compounds, so one that has been made can seem unstable, most of all where that element is among its competing phases.", "r²SCAN can give a metal moments that are too large, or that the real one lacks, and can choose the wrong order."], "values": {"anisotropy_constant_MJ_per_m3": 0.076, "anisotropy_energy_meV_per_magnetic_atom": 0.034, "easy_axis": "c", "direction_is_clear_of_the_k_point_error": true, "anisotropy_field_T": 0.31, "magnetic_hardness_parameter": 0.5, "bound_on_the_energy_product_kJ_per_m3": 75, "spin_magnetisation_T": 0.61, "orbital_moments_μB": {"spins along c": {"Cr": -0.014}, "spins along a": {"Cr": -0.015}}}, "structure": {"cell": {"a": 6.009, "c": 3.977}, "sites": [["Cr", "2a", 0, 0, 0], ["Zn", "8h", 0.2016, 0.412, 0]], "relaxed_in": "r²SCAN", "starting_structure": "a calculated one from the Alexandria database"}, "ground_state": {"method": "r²SCAN", "program": "dft", "energy_above_hull_meV_per_atom": 96, "magnetic_order": "ferromagnetic"}, "notes_on_the_results": {"notes": ["Spin–orbit coupling is added to the collinear state by second variation. In r²SCAN the spin moments within atomic spheres are Cr 3.55 μB.", "The easy axis is c. Spins at right angles to it, along a, cost 0.0342 meV per magnetic atom more, so K = 0.076 MJ/m³, to within about 0.003 from the k-points and how they are summed.", "In meV per magnetic atom, the energy along a less that along c is made of +0.0210 from spin–orbit coupling in second variation with smearing, +0.0011 from removing the smearing and +0.0120 from the dipolar fields between the atoms (without a sample's shape). Half the change in each element's spin–orbit energy is Cr +0.0082, Zn +0.0127. That splits what two elements cause together equally between them, and would add up to the first part if second order were exact.", "Orbital moments are means over a site's atoms, projected on orthogonalised (Löwdin) atomic orbitals, in second variation, and positive where parallel to the atom's spin.", "The dipolar part is summed over the spin density of the run without spin–orbit coupling. It leaves out each atom's field on itself, taking an atom to be all the points that lie nearest to it. With touching spheres as the atoms, it would be +0.0093 meV per magnetic atom, in place of +0.0120.", "In its projected form, r²SCAN sees the spin density only along the direction that is being tested, so a tilt of the spins away from that direction has no exchange field.", "The finest k-mesh has 5,760 points. The directions' energies are summed on it by tetrahedra, which have no smearing but converge more slowly with the k-mesh. The density, the spin and orbital moments and the elements' shares have a Gaussian smearing of 0.1 eV. The PAW data and the cutoff, of 528 eV, are the defaults of the DFT code."]}, "run_times": {"this_property": ["r²SCAN single point (5 atoms, 720 k-points, spin-polarised): 12 s on 4 vCPUs (Intel Xeon).", "NumPy and SciPy, dipolar sum over the spin density: 2 s on 4 vCPUs (Intel Xeon).", "r²SCAN single point with force-theorem magnetic anisotropy, continued from the converged state (5 atoms, 720 k-points, 5,760-point k-mesh for the non-self-consistent bands, spin-polarised): 2.0 min on 4 vCPUs (Intel Xeon).", "Together these used 9.1 vCPU-minutes."]}}